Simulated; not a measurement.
{"series": "Loss of Et from MCpEt3 as a radical, in the gas", "what_changes": "the central atom, M", "about": "These values are gathered from the members' own records, and the series may have further members that aren't given here. A pair of members is compared in the methods that have both. The methods disagree on it if two put it in opposite orders, each by more than any stated margin, and it's otherwise too close to tell if one is within that margin. Signs are counted likewise. A percentage is null where the mean size is within the margin. Agreement between methods doesn't show that they're right.", "quantities": [{"quantity": "the reaction's enthalpy at 298 K, in kJ/mol", "methods_and_checks": ["Single points, in Gaussian bases, on PBE0-D3(BJ) structures, with shared vibrational and spin–orbit terms. CCSD(T) is in a triple-zeta basis, with MP2's correction to quadruple zeta. A member may never have been made. The check that follows covers only the members that are marked as within it. On 30 measured transition metals' bond enthalpies (nearly all to F, Cl or methyl, and none of them to Zr or Hf), ωB97M-V is off by a mean of 18 kJ/mol (4.8%), and passes the marks that were set beforehand."], "members": [{"member": "TiCpEt3", "note": "It's within the check.", "ωB97M-V": 202.5, "PBE0-D3(BJ)": 196.9, "r²SCAN-D4": 198.7, "ωB97M(2)": 217.5, "CCSD(T)": 222.9}, {"member": "HfCpEt3", "ωB97M-V": 310.9, "PBE0-D3(BJ)": 293.3, "r²SCAN-D4": 279.3, "ωB97M(2)": 309.5, "CCSD(T)": 306.8}], "agreement": {"margin": 4.0, "all methods": {"on_each_member's_sign": {"agree": 2, "disagree": 0}, "on_each_pair's_order": {"agree": 1, "disagree": 0}}, "PBE0-D3(BJ) against ωB97M-V": {"on_each_member's_sign": {"agree": 2, "disagree": 0}, "on_each_pair's_order": {"agree": 1, "disagree": 0}, "mean_difference": -11.6, "mean_absolute_difference_as_percent_of_the_mean_size": 4.5, "mean_absolute_difference_in_changes_between_members_as_percent_of_their_mean_size": 11.1}, "r²SCAN-D4 against ωB97M-V": {"on_each_member's_sign": {"agree": 2, "disagree": 0}, "on_each_pair's_order": {"agree": 1, "disagree": 0}, "mean_difference": -17.7, "mean_absolute_difference_as_percent_of_the_mean_size": 6.9, "mean_absolute_difference_in_changes_between_members_as_percent_of_their_mean_size": 25.6}, "ωB97M(2) against ωB97M-V": {"on_each_member's_sign": {"agree": 2, "disagree": 0}, "on_each_pair's_order": {"agree": 1, "disagree": 0}, "mean_difference": 6.8, "mean_absolute_difference_as_percent_of_the_mean_size": 3.2, "mean_absolute_difference_in_changes_between_members_as_percent_of_their_mean_size": 15.1}, "CCSD(T) against ωB97M-V": {"on_each_member's_sign": {"agree": 2, "disagree": 0}, "on_each_pair's_order": {"agree": 1, "disagree": 0}, "mean_difference": 8.15, "mean_absolute_difference_as_percent_of_the_mean_size": 4.8, "mean_absolute_difference_in_changes_between_members_as_percent_of_their_mean_size": 22.6}}}, {"quantity": "the length of the bond that breaks, in Å", "methods_and_checks": ["Relaxed in PBE0-D3(BJ), in the DFT code. On 33 measured gas-phase bond lengths, PBE0-D3(BJ) is off by a mean of 0.009 Å (0.5%), and passes the marks that were set beforehand."], "members": [{"member": "TiCpEt3", "PBE0-D3(BJ)": 2.094}, {"member": "HfCpEt3", "PBE0-D3(BJ)": 2.221}]}]}